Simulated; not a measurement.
{"formula": "CuCrTeO6", "space_group": "P4_2nm", "property": "Bader charges", "method": {"name": "r²SCAN+U (U = 3 eV on Cu and 1 eV on Cr), with Bader's analysis of the density", "program": "our DFT code", "known_error": "In our tests on over 100 crystals, our DFT code's and VASP's mean charges of an element differed by 0.01 e in the median, and by about 0.3 e at most, in perchlorates, where our DFT code's match a calculation with all the electrons."}, "notes": ["A Bader charge is not an oxidation state: in a salt it's usually smaller, and in an alloy it also counts how the atoms share the space.", "Our own script averages the atoms' charges, and gives any maximum of the density on a bond between two like atoms of a non-metal or metalloid to those atoms.", "Electrons between the atoms, as in an electride, count as an atom's unless the density has a maximum there.", "The values leave out spin–orbit coupling.", "The remaining notes are on the crystal's structure and ground state.", "r²SCAN+U can choose the wrong magnetic order, or give one to a crystal that really has none."], "caution": "The crystal's structure or ground state is in some doubt; see the notes after the results.", "values": {"mean_charges_e": {"Cu": 1.49, "Cr": 2.0, "Te": 3.46, "O": -1.16}, "mean_basin_volumes_Å3": {"Cu": 7.8, "Cr": 7.4, "Te": 8.5, "O": 11.5}}, "structure": {"cell": {"a": 4.531, "c": 9.045}, "sites": [["Cu", "2a", 0, 0, 0], ["Cr", "2a", 0, 0, 0.3316], ["Te", "2a", 0, 0, 0.6655], ["O", "4c", 0.1922, 0.1922, 0.501], ["O", "4c", 0.1964, 0.1964, 0.8264], ["O", "4c", 0.1995, 0.1995, 0.1681]], "relaxed_in": "r²SCAN+U (U = 3 eV on Cu and 1 eV on Cr)", "starting_structure": "a calculated one from the Alexandria database"}, "ground_state": {"method": "r²SCAN+U", "program": "our DFT code", "energy_above_hull_meV_per_atom": 48, "magnetic_order": "ferrimagnetic"}, "notes_on_the_results": {"notes": ["The remaining notes are on the crystal's structure and ground state.", "The crystal comes out as a metal with its U, which suits insulators: a U favours moments, and an order of charges or orbitals that would open a gap can be missed."]}, "run_times": {"this_property": ["Our DFT code, r²SCAN+U single point with Bader charges (18 atoms, 486 k-points, spin-polarised): 1.7 min on 16 vCPUs (AMD EPYC)."]}}